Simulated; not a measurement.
{"formula": "LaIr3Ge2", "space_group": "P6/mmm", "property": "phonon spectrum", "method": {"name": "harmonic phonons by finite displacements in r²SCAN", "program": "Our DFT code for the forces and phonopy 4.13 for the interpolation, with our own scripts for the force constants and sums", "known_error": "In our tests of r²SCAN, 11 of 136 crystals with a measured structure had an imaginary mode, and in 7 crystals whose lowest mode was at 20i to 73i cm⁻¹, VASP's lay within 9 cm⁻¹ of it."}, "notes": ["The force constants are from frozen waves at 6 distinct wavevectors, on a superlattice that is at least 11 Å across. The softest waves were calculated again with more k-points.", "The electrons are smeared by 0.15 eV, which weakens any anomaly that comes from the Fermi surface.", "The zone's boundary is listed only where a wave doubles the cell.", "In a metal an imaginary mode can depend on the functional: in our test on a compound without moments, one of about 70i cm⁻¹ in r²SCAN was a real 75 in PBEsol.", "The k-points can move a metal's low modes far: in our tests a denser mesh raised one by half in one metal, and made a large imaginary one real in another.", "The dispersion's lines are in the reciprocal axes of the conventional cell, and run from Γ up to the wave that doubles the primitive cell. A point with * is interpolated, which is least sure for the lowest branches, and can make a real mode imaginary.", "A negative frequency is an imaginary one.", "The values leave out spin–orbit coupling."], "caution": "Some of these results are doubtful; see the notes after them.", "structure": {"cell": {"a": 5.685, "c": 3.794}, "sites": [["La", "1a", 0, 0, 0], ["Ir", "3g", 0.5, 0, 0.5], ["Ge", "2c", "1/3", "2/3", 0]], "relaxed_in": "r²SCAN", "starting_structure": "a calculated one from the Materials Project"}, "values": {"has_imaginary_modes": true, "most_imaginary_frequency_cm-1": -22, "most_imaginary_at": "L", "highest_frequency_cm-1": 299, "optical_frequencies_at_gamma_cm-1": [47, 73, 83, 83, 85, 85, 137, 137, 196, 200, 200, 215, 215, 260, 266], "frequencies_at_zone_boundary_cm-1": {"L": [-22, 54, 82, 82, 89, 98, 101, 113, 113, 137, 143, 147, 176, 192, 195, 208, 283, 285], "A": [40, 40, 54, 54, 65, 92, 92, 97, 122, 147, 155, 155, 186, 186, 202, 202, 284, 299], "M": [49, 56, 68, 83, 84, 87, 91, 104, 113, 113, 151, 169, 189, 208, 211, 218, 262, 262]}, "dispersion_cm-1": {"(ζ, 0, 0)": {"ζ = 0": [0, 0, 0, 47, 73, 83, 83, 85, 85, 137, 137, 196, 200, 200, 215, 215, 260, 266], "ζ = 1/8*": [22, 22, 40, 49, 73, 83, 83, 86, 92, 134, 136, 193, 198, 199, 216, 216, 260, 265], "ζ = 1/4*": [39, 41, 54, 75, 75, 84, 85, 87, 107, 127, 133, 187, 194, 199, 217, 218, 261, 264], "ζ = 3/8*": [47, 53, 63, 80, 84, 87, 89, 97, 114, 118, 140, 178, 190, 203, 216, 218, 261, 263], "ζ = 1/2": [49, 56, 68, 83, 84, 87, 91, 104, 113, 113, 151, 169, 189, 208, 211, 218, 262, 262]}, "(ζ, ζ, 0)": {"ζ = 0": [0, 0, 0, 47, 73, 83, 83, 85, 85, 137, 137, 196, 200, 200, 215, 215, 260, 266], "ζ = 1/6*": [42, 50, 57, 71, 84, 86, 86, 88, 110, 125, 133, 185, 193, 200, 216, 219, 261, 264], "ζ = 1/4*": [49, 68, 70, 74, 82, 88, 92, 104, 109, 114, 148, 175, 190, 205, 213, 217, 261, 262], "ζ = 1/3*": [50, 77, 77, 77, 77, 89, 99, 99, 107, 109, 164, 164, 189, 209, 213, 213, 262, 262], "ζ = 1/2": [49, 56, 68, 83, 84, 87, 91, 104, 113, 113, 151, 169, 189, 208, 211, 218, 262, 262]}, "(0, 0, ζ)": {"ζ = 0": [0, 0, 0, 47, 73, 83, 83, 85, 85, 137, 137, 196, 200, 200, 215, 215, 260, 266], "ζ = 1/8*": [28, 28, 55, 68, 73, 82, 82, 87, 87, 139, 139, 184, 198, 198, 213, 213, 264, 273], "ζ = 1/4": [46, 46, 71, 75, 75, 90, 90, 94, 107, 144, 144, 155, 194, 194, 208, 208, 277, 282], "ζ = 3/8*": [54, 54, 57, 57, 68, 92, 92, 115, 118, 137, 151, 151, 188, 188, 204, 204, 284, 292], "ζ = 1/2": [40, 40, 54, 54, 65, 92, 92, 97, 122, 147, 155, 155, 186, 186, 202, 202, 284, 299]}}, "density_of_states": {"bin_width_cm-1": 20, "percent_of_modes": [0, 1, 7, 17, 14, 11, 6, 8, 3, 10, 12, 0, 0, 7, 4], "percent_imaginary": 0.1}, "mean_frequency_cm-1": null, "zero_point_energy_meV_per_atom": null, "vibrational_entropy_J_per_K_mol_atoms": null, "isochoric_heat_capacity_J_per_K_mol_atoms": null}, "ground_state": {"method": "r²SCAN", "program": "our DFT code", "energy_above_hull_meV_per_atom": 9, "magnetic_order": "none"}, "notes_on_the_results": {"notes": ["There are imaginary modes at 1 of the 6 wavevectors that were calculated. The lowest calculated mode is 22i cm⁻¹ at L. It has 54% of its kinetic energy on Ir, 31% on Ge and 15% on La. Ge moves furthest. So the crystal, as calculated, would probably distort at 0 K, unless zero-point motion prevents it. Heat can make such a structure stable, which harmonic phonons can't show.", "The sums over the modes don't count as values, since they need every mode to be real. With every imaginary mode taken as a real one of the same size, the sums over the zone give a mean frequency of 139 cm⁻¹, a zero-point energy of 25.9 meV per atom, and at 298 K an entropy of 38.8 and a heat capacity of 23.8 J/(K·mol of atoms). The lowest gap in the spectrum runs from 219 to 260 cm⁻¹."]}, "run_times": {"this_property": ["Our DFT code, r²SCAN single point, 2 runs (6 atoms): 16 s (1,600 k-points) and 25 s (3,840 k-points) on 4 vCPUs (AMD EPYC).", "Our DFT code, r²SCAN single point, 24 runs: from 29 s (6 atoms, 1,600 k-points) to 3.4 min (24 atoms, 400 k-points) on 16 vCPUs (AMD EPYC), summing to 41 min.", "phonopy, phonon spectrum and thermal properties from given force constants (6 atoms): 1 s on 4 vCPUs (AMD EPYC).", "phonopy, phonon density of states from given force constants (6 atoms): 1 s on 4 vCPUs (AMD EPYC).", "phonopy, phonon dispersion from given force constants (6 atoms): 1 s on 4 vCPUs (AMD EPYC).", "Together these used 11 vCPU-hours."]}}